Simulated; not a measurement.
{"material": "amorphous Zn₀.₈Si₀.₂O₀.₈₇N₀.₂₂ on GaN", "family": "amorphous insulators on GaN and silicon carbide", "design": {"channel": "GaN", "host": "Zn", "guest": "Si", "share": 0.2, "nitrogen": 0.2}, "what": "one cell of amorphous Zn₀.₈Si₀.₂O₀.₈₇N₀.₂₂", "formula": "Zn52N14O57Si13", "method": "Quenched from the melt with the learned potential PET-MAD, which also gave the vibrations, and relaxed with its cell in r²SCAN (our DFT code). The gap with vibrations is from one snapshot, so its difference from the gap at rest is noisy. A gap is at Γ. It passes over one filled level for every 20 anions, and up to as many empty ones that are spread over fewer than ten atoms. The optical permittivity is from r²SCAN in VASP.", "check_against_measurements": {"summary": "Barriers for holes were compared with 18 photoemission values from three groups, mostly of simple oxides on GaN. A change of insulator within one group's values was 0.63 eV off, against 1.03 eV for predicting no change, but among the metal oxides alone it was hardly better than predicting no change. Barriers for electrons failed the same check (1.6 eV off, no better than no change), and oxynitrides, the interface's own dipole and the other properties are unchecked.", "properties": {"barrier for holes": {"bar": "missed, with an error in a change of 0.63 eV, where 0.5 was allowed and predicting no change gives 1.03", "least_change_taken_as_resolved": "0.65 eV"}}, "failed": {"barrier for electrons": "an error in a change of 1.63 eV, against a bar of 0.50 and 1.60 for predicting no change"}}, "known_limit": "Against 12 measured cases on GaN and SiC, ten of this method's conduction edges were within about 0.8 eV, as often high as low. MgO's was about 3 eV too low, and that of an oxide of Al and Ti 1.5 eV too high. So a change in the barrier for electrons between insulators was no better than predicting none.", "caveats": ["By our own rule, a cell is partly crystallised if its cations' strongest Bragg peak is over half a perfect crystal's. Glassy ones have 0.15 to 0.4 of it, and some lie between.", "The hybrid's gaps of these glasses can miss those of real films by about 2 eV either way. Silica's is 9.9 eV against a measured 8.9 (Afanas'ev and Stesmans, 2000), and MgO's barriers on GaN are 2.3 eV for holes and 0.1 for electrons, against a measured 1.2 and 2.8 (Supardan and colleagues, 2019)."], "quench_ps": 15.3, "partly_crystallised": false, "density_g_cm3": 4.617, "optical_permittivity_zz": 3.915, "gap_ev": {"r2scan": 1.502, "hse06": 2.483, "dielectric_dependent_pbe0": 3.251, "dielectric_dependent_pbe0_with_vibrations": 3.166}, "cations": {"Si": {"anions_around": 4.0, "median_bond_angstrom": 1.639}, "Zn": {"anions_around": 3.692, "median_bond_angstrom": 1.988}}, "largest_force_left_ev_angstrom": 0.012, "structure_from_learned_potential": {"lattice_angstrom": [[12.075, 0.0, 0.0], [0.0, 12.075, 0.0], [0.0, 0.0, 12.075]], "sites_fractional": [["Zn", 0.0683, 0.3631, 0.2674], ["O", 0.3801, 0.8135, 0.5299], ["Zn", 0.0952, 0.0097, 0.5542], ["Zn", 0.6656, 0.6052, 0.011], ["Zn", 0.0337, 0.6344, 0.8478], ["O", 0.5812, 0.3378, 0.99], ["O", 0.1948, 0.8296, 0.4126], ["N", 0.9232, 0.0357, 0.2261], ["O", 0.6751, 0.006, 0.1037], ["N", 0.2884, 0.2839, 0.3555], ["Zn", 0.517, 0.0579, 0.1089], ["O", 0.0746, 0.099, 0.9927], ["Zn", 0.9538, 0.1566, 0.078], ["Zn", 0.7766, 0.7065, 0.6531], ["Si", 0.0953, 0.1086, 0.856], ["O", 0.615, 0.7956, 0.0709], ["Zn", 0.2187, 0.9674, 0.3344], ["Zn", 0.6658, 0.911, 0.7845], ["Zn", 0.4665, 0.2901, 0.1066], ["O", 0.1951, 0.8963, 0.9406], ["Zn", 0.4326, 0.5695, 0.0606], ["Zn", 0.7152, 0.133, 0.7034], ["O", 0.2298, 0.1142, 0.829], ["O", 0.9938, 0.5063, 0.0381], ["Zn", 0.4383, 0.0524, 0.5376], ["Zn", 0.1119, 0.3813, 0.8296], ["N", 0.3897, 0.1894, 0.5941], ["Zn", 0.1545, 0.8597, 0.7815], ["Zn", 0.8768, 0.664, 0.3422], ["N", 0.8021, 0.1959, 0.076], ["Si", 0.9195, 0.4792, 0.6954], ["O", 0.0937, 0.0657, 0.3899], ["O", 0.0449, 0.0031, 0.7874], ["N", 0.434, 0.9729, 0.006], ["N", 0.3839, 0.6807, 0.9632], ["Zn", 0.9776, 0.2155, 0.6683], ["O", 0.729, 0.6863, 0.8931], ["Zn", 0.7265, 0.3639, 0.6543], ["O", 0.9398, 0.8351, 0.3459], ["O", 0.1204, 0.1673, 0.5934], ["O", 0.8147, 0.558, 0.6945], ["Zn", 0.525, 0.2728, 0.63], ["O", 0.8854, 0.3504, 0.6725], ["O", 0.1598, 0.4234, 0.1578], ["N", 0.6853, 0.3741, 0.3224], ["O", 0.2013, 0.4321, 0.7035], ["O", 0.6145, 0.339, 0.7696], ["O", 0.4143, 0.3834, 0.8542], ["Zn", 0.3334, 0.0715, 0.9413], ["Si", 0.9933, 0.48, 0.4645], ["Zn", 0.5372, 0.7493, 0.2067], ["O", 0.7706, 0.4822, 0.0742], ["N", 0.5006, 0.1774, 0.209], ["Zn", 0.2837, 0.5859, 0.8724], ["Zn", 0.5142, 0.821, 0.6251], ["Zn", 0.8335, 0.3093, 0.3074], ["O", 0.2041, 0.6808, 0.556], ["Si", 0.8863, 0.8629, 0.4717], ["Si", 0.7165, 0.879, 0.0835], ["Zn", 0.2064, 0.1672, 0.1411], ["O", 0.0182, 0.8531, 0.1435], ["Zn", 0.5374, 0.5451, 0.5852], ["N", 0.8121, 0.8354, 0.7531], ["Zn", 0.2652, 0.1611, 0.6796], ["O", 0.8002, 0.8494, 0.1859], ["O", 0.0455, 0.2291, 0.8185], ["O", 0.6887, 0.107, 0.3538], ["Si", 0.2453, 0.8086, 0.5377], ["Si", 0.9213, 0.897, 0.2253], ["O", 0.0634, 0.2031, 0.2171], ["O", 0.676, 0.2195, 0.5814], ["O", 0.5722, 0.5955, 0.1446], ["Si", 0.1307, 0.5076, 0.0582], ["Si", 0.823, 0.7816, 0.8836], ["O", 0.7229, 0.5888, 0.3626], ["Zn", 0.1664, 0.6476, 0.4024], ["Zn", 0.1693, 0.2432, 0.46], ["N", 0.1719, 0.6949, 0.804], ["N", 0.4514, 0.4182, 0.5839], ["O", 0.92, 0.4033, 0.2127], ["O", 0.796, 0.9584, 0.4617], ["O", 0.914, 0.196, 0.3816], ["O", 0.0142, 0.5908, 0.3922], ["Zn", 0.2964, 0.4205, 0.2621], ["Zn", 0.6003, 0.6612, 0.7847], ["O", 0.8271, 0.7425, 0.4942], ["Zn", 0.3058, 0.3612, 0.9813], ["O", 0.5774, 0.5304, 0.8839], ["Zn", 0.38, 0.158, 0.3131], ["Si", 0.7324, 0.4665, 0.4227], ["N", 0.1955, 0.4668, 0.9418], ["Zn", 0.3524, 0.4099, 0.7028], ["Zn", 0.6405, 0.4876, 0.224], ["Zn", 0.9078, 0.9559, 0.7037], ["Zn", 0.9967, 0.709, 0.0817], ["Zn", 0.639, 0.959, 0.4196], ["O", 0.674, 0.4604, 0.5387], ["O", 0.3699, 0.0145, 0.3875], ["Si", 0.8933, 0.5041, 0.1293], ["Si", 0.5487, 0.3983, 0.8709], ["O", 0.9885, 0.4884, 0.8089], ["Zn", 0.6543, 0.7127, 0.4594], ["Zn", 0.4188, 0.8513, 0.375], ["Zn", 0.1151, 0.9517, 0.0626], ["O", 0.3915, 0.4299, 0.1228], ["O", 0.9796, 0.898, 0.5602], ["O", 0.5645, 0.9637, 0.5647], ["Zn", 0.7319, 0.3293, 0.0417], ["O", 0.5389, 0.8182, 0.7965], ["Zn", 0.7659, 0.0973, 0.2123], ["O", 0.314, 0.2125, 0.037], ["Zn", 0.2413, 0.7528, 0.9706], ["O", 0.22, 0.0089, 0.1776], ["Zn", 0.1728, 0.5862, 0.6766], ["O", 0.7914, 0.884, 0.9709], ["O", 0.202, 0.9026, 0.6262], ["O", 0.1522, 0.642, 0.0885], ["O", 0.8654, 0.4387, 0.4398], ["N", 0.3836, 0.7977, 0.2257], ["Zn", 0.4692, 0.8238, 0.9443], ["O", 0.5868, 0.8151, 0.3569], ["O", 0.866, 0.1024, 0.6421], ["N", 0.6058, 0.6846, 0.6147], ["Si", 1.0, 0.1191, 0.3092], ["O", 0.8954, 0.6276, 0.1828], ["O", 0.2662, 0.5693, 0.3118], ["Zn", 0.3728, 0.3292, 0.483], ["Zn", 0.2856, 0.68, 0.2068], ["Zn", 0.3508, 0.9151, 0.1285], ["O", 0.073, 0.3799, 0.4261], ["O", 0.0082, 0.513, 0.5944], ["Zn", 0.6064, 0.2367, 0.3082], ["Zn", 0.7925, 0.1245, 0.4886], ["O", 0.6791, 0.0613, 0.8327], ["O", 0.9407, 0.733, 0.9297], ["Zn", 0.7343, 0.1045, 0.9666]]}, "structure_after_r2scan": {"lattice_angstrom": [[12.349, -0.128, -0.121], [-0.128, 11.889, -0.096], [-0.121, -0.096, 11.941]], "sites_fractional": [["Zn", 0.057, 0.3669, 0.2702], ["O", 0.3814, 0.8302, 0.5352], ["Zn", 0.0921, 0.0124, 0.5582], ["Zn", 0.6636, 0.6092, 0.0128], ["Zn", 0.0267, 0.6398, 0.8507], ["O", 0.5791, 0.3338, 0.9898], ["O", 0.1971, 0.8331, 0.4126], ["N", 0.9186, 0.0353, 0.2247], ["O", 0.6745, 0.003, 0.1062], ["N", 0.2811, 0.2688, 0.3393], ["Zn", 0.517, 0.0562, 0.1049], ["O", 0.0607, 0.0992, 0.9883], ["Zn", 0.9513, 0.1565, 0.0818], ["Zn", 0.7753, 0.7053, 0.6501], ["Si", 0.091, 0.1141, 0.8551], ["O", 0.617, 0.7884, 0.0693], ["Zn", 0.2171, 0.9715, 0.3361], ["Zn", 0.6659, 0.9128, 0.7843], ["Zn", 0.4622, 0.2901, 0.1085], ["O", 0.2006, 0.9091, 0.9461], ["Zn", 0.4307, 0.5683, 0.0541], ["Zn", 0.7162, 0.1329, 0.7046], ["O", 0.2228, 0.1205, 0.8331], ["O", 0.9951, 0.5072, 0.0387], ["Zn", 0.4374, 0.0385, 0.5459], ["Zn", 0.1134, 0.3855, 0.8308], ["N", 0.3873, 0.1812, 0.5957], ["Zn", 0.1435, 0.8705, 0.7828], ["Zn", 0.884, 0.6586, 0.3437], ["N", 0.8035, 0.2054, 0.0941], ["Si", 0.9228, 0.4789, 0.6947], ["O", 0.0879, 0.0719, 0.3911], ["O", 0.0432, 0.0066, 0.78], ["N", 0.4322, 0.97, 0.0019], ["N", 0.3774, 0.6762, 0.9532], ["Zn", 0.9779, 0.2176, 0.6628], ["O", 0.7305, 0.6822, 0.8904], ["Zn", 0.7261, 0.3657, 0.6532], ["O", 0.9419, 0.8351, 0.3452], ["O", 0.1217, 0.1731, 0.5948], ["O", 0.8231, 0.5596, 0.6905], ["Zn", 0.5249, 0.267, 0.6276], ["O", 0.8838, 0.3496, 0.6689], ["O", 0.1548, 0.4248, 0.1677], ["N", 0.6948, 0.3691, 0.3138], ["O", 0.2232, 0.4653, 0.7281], ["O", 0.6119, 0.3421, 0.7668], ["O", 0.4137, 0.3743, 0.852], ["Zn", 0.3185, 0.0635, 0.9507], ["Si", 0.9987, 0.4803, 0.4671], ["Zn", 0.5343, 0.7471, 0.2041], ["O", 0.7737, 0.4874, 0.0686], ["N", 0.505, 0.1769, 0.2084], ["Zn", 0.28, 0.5712, 0.8635], ["Zn", 0.5177, 0.8136, 0.6241], ["Zn", 0.8217, 0.29, 0.2566], ["O", 0.2155, 0.6858, 0.5558], ["Si", 0.8875, 0.8618, 0.4703], ["Si", 0.7164, 0.8753, 0.0829], ["Zn", 0.2216, 0.1878, 0.1798], ["O", 0.0207, 0.8588, 0.1435], ["Zn", 0.541, 0.5364, 0.5738], ["N", 0.8086, 0.8371, 0.7522], ["Zn", 0.2656, 0.1546, 0.6826], ["O", 0.8019, 0.8455, 0.1837], ["O", 0.0444, 0.235, 0.8153], ["O", 0.6834, 0.1007, 0.3609], ["Si", 0.2492, 0.8177, 0.5394], ["Si", 0.9223, 0.8948, 0.223], ["O", 0.0583, 0.2054, 0.2185], ["O", 0.6734, 0.2176, 0.5823], ["O", 0.5694, 0.5908, 0.1435], ["Si", 0.1291, 0.5058, 0.064], ["Si", 0.821, 0.7821, 0.8828], ["O", 0.7297, 0.5849, 0.357], ["Zn", 0.1741, 0.6476, 0.3999], ["Zn", 0.1658, 0.2358, 0.4521], ["N", 0.1584, 0.7076, 0.8077], ["N", 0.4515, 0.4092, 0.5708], ["O", 0.9164, 0.4122, 0.2155], ["O", 0.7985, 0.9561, 0.4595], ["O", 0.9053, 0.2017, 0.3742], ["O", 0.023, 0.5925, 0.3955], ["Zn", 0.2955, 0.4209, 0.2622], ["Zn", 0.6013, 0.6569, 0.7824], ["O", 0.8298, 0.739, 0.4919], ["Zn", 0.3021, 0.3531, 0.9801], ["O", 0.5709, 0.5304, 0.8866], ["Zn", 0.3908, 0.1471, 0.3108], ["Si", 0.7435, 0.4606, 0.4177], ["N", 0.1943, 0.4617, 0.9513], ["Zn", 0.3589, 0.412, 0.6937], ["Zn", 0.6407, 0.4874, 0.225], ["Zn", 0.9027, 0.9574, 0.7022], ["Zn", 0.0055, 0.7114, 0.0811], ["Zn", 0.6404, 0.9541, 0.4312], ["O", 0.6779, 0.4556, 0.5302], ["O", 0.3708, 0.0107, 0.3905], ["Si", 0.8941, 0.5093, 0.1261], ["Si", 0.5447, 0.3951, 0.8706], ["O", 0.99, 0.4874, 0.8113], ["Zn", 0.6589, 0.7051, 0.4532], ["Zn", 0.4186, 0.848, 0.3735], ["Zn", 0.1174, 0.9636, 0.0675], ["O", 0.3882, 0.4296, 0.1227], ["O", 0.9791, 0.8982, 0.5622], ["O", 0.5712, 0.9637, 0.5772], ["Zn", 0.7268, 0.332, 0.0394], ["O", 0.5422, 0.8145, 0.7957], ["Zn", 0.7634, 0.0797, 0.2266], ["O", 0.3091, 0.2087, 0.0477], ["Zn", 0.243, 0.7568, 0.9521], ["O", 0.225, 0.0172, 0.1829], ["Zn", 0.1622, 0.605, 0.6767], ["O", 0.7874, 0.8859, 0.9703], ["O", 0.2033, 0.9116, 0.6276], ["O", 0.1527, 0.6423, 0.0951], ["O", 0.8721, 0.4454, 0.4458], ["N", 0.3854, 0.7953, 0.2223], ["Zn", 0.4642, 0.8206, 0.9375], ["O", 0.5844, 0.8114, 0.3597], ["O", 0.8631, 0.1051, 0.6408], ["N", 0.6084, 0.6785, 0.61], ["Si", 0.9935, 0.1235, 0.31], ["O", 0.9015, 0.6344, 0.1817], ["O", 0.2766, 0.5722, 0.315], ["Zn", 0.3685, 0.3088, 0.4762], ["Zn", 0.2834, 0.6781, 0.1983], ["Zn", 0.3495, 0.9157, 0.128], ["O", 0.0764, 0.379, 0.4306], ["O", 0.0173, 0.5123, 0.6003], ["Zn", 0.6088, 0.2335, 0.3141], ["Zn", 0.7936, 0.1289, 0.4873], ["O", 0.6878, 0.0655, 0.8386], ["O", 0.936, 0.7377, 0.9327], ["Zn", 0.7351, 0.1065, 0.9801]]}, "run_times": ["r²SCAN and HSE06 on the channel's crystal in our DFT code (4 atoms): 11 s on 16 vCPUs (Intel Xeon).", "melt, quench and vibrations of the glass with PET-MAD, 6 runs (136 atoms): 2,108 to 3,114 s each on 4 vCPUs (AMD EPYC, Intel Xeon).", "r²SCAN relaxation of the glass in our DFT code, 6 runs (136 atoms): 397 to 1,046 s each on 16 vCPUs (AMD EPYC, Intel Xeon).", "levels of the glass in our DFT code, once with HSE06 and twice with dielectric-dependent PBE0, 6 runs (136 atoms): 532 to 1,501 s each on 16 vCPUs (AMD EPYC, Intel Xeon).", "melt and quench of the insulator on the channel with PET-MAD, 10 runs (323 atoms): 772 to 1,917 s each on 16 vCPUs (AMD EPYC, Intel Xeon).", "r²SCAN relaxation of the stack in our DFT code, 10 runs (413 atoms): 379 to 1,086 s each on 16 vCPUs (AMD EPYC, Intel Xeon)."]}